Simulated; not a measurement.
{"formula": "PdAu2O4", "space_group": "P4/ncc", "property": "relaxed structure and formation energy", "method": {"name": "r²SCAN", "program": "our DFT code", "known_error": "On oxides and halides in our tests, it missed measured formation enthalpies by 0.07 eV per atom and volumes by 1% on average. Its competing phases and elements may have used any of our builds. Put on one zero, their energies agreed within 0.13 meV per atom in nine of ten, but about one magnetic run in fifty ended in another state."}, "notes": ["A learned potential took the relaxation's first steps, and DFT finished it. No distortion of lower symmetry was looked for, except any that an order of spins or orbitals brings, so the crystal may be unstable against one.", "The values with spin–orbit coupling rest on a further run, with no atom moved. All the others leave it out. In our tests on six compounds, our DFT code and VASP differed by 0.01 eV per atom on average in the coupling's effect on the formation energy.", "The hull is built from a list of measured and predicted phases of these elements, in the same method. Most of those were relaxed by a learned potential and then loosely by DFT, which in a few left the potential's cell as it was.", "In our tests the cohesive energies of 22 transition metals missed by 0.4 eV per atom on average, and a compound carries its elements' errors in proportion.", "The states at the Fermi level are averaged over about 0.1 eV.", "The formation energy is relative to fcc Pd (ferromagnetic in r²SCAN, unlike the real metal; the moments lower that metal by about 10 meV per Pd atom), fcc Au and O₂ molecules.", "Our list of phases has no other structure of this formula, so none was compared."], "structure": {"origin_choice": 2, "cell": {"a": 8.043, "c": 5.557}, "sites": [["Pd", "4c", 0.25, 0.25, 0.0083], ["Au", "8f", 0.1203, 0.8797, 0.25], ["O", "16g", 0.0037, 0.2268, 0.025]], "relaxed_in": "r²SCAN", "before_relaxation": {"source": "a guess, made by putting other elements into another crystal's structure, and relaxing or resizing it with learned potentials", "space_group": "P4/ncc", "origin_choice": 2, "cell": {"a": 8.042, "c": 5.541}, "sites": [["Pd", "4c", 0.25, 0.25, 0.0096], ["Au", "8f", 0.1206, 0.8794, 0.25], ["O", "16g", 0.0032, 0.222, 0.0315]]}}, "values": {"formation_energy_eV_per_atom": -0.302, "energy_above_hull_meV_per_atom": 0, "cohesive_energy_eV_per_atom": 3.49, "band_gap_eV": 0.0, "states_at_fermi_level_per_eV_per_atom": 0.1, "unenhanced_sommerfeld_coefficient_mJ_per_K2_per_mol_of_atoms": 0.23, "density_g_per_cm3": 10.43, "volume_Å3_per_atom": 12.84, "magnetic_order": "none", "formation_energy_with_spin_orbit_eV_per_atom": -0.326, "band_gap_with_spin_orbit_eV": 0.0, "states_at_fermi_level_with_spin_orbit_per_eV_per_atom": 0.1, "dimensions_of_bonding": 3, "is_polar": false, "nearest_neighbours_Å": {"Pd–O": 1.99, "Au–O": 2.02}, "neighbours": {"Pd": "4 O at 1.99 Å and 2 Pd at 2.78 Å [PdO₄ square]", "Au": "4 O at 2.02 Å and 1 Au at 2.95 Å [AuO₄ square]", "O": "1 Pd at 1.99 Å and 2 Au at 2.02 Å"}, "shortest_distances_of_other_pairs_Å": {"Pd–Au": 3.43}, "lowest_mixture_of_other_formulas": [{"formula": "Pd2AuO4", "space_group": "I4_1/a", "share_of_atoms": 0.5, "formation_energy_eV_per_atom": -0.432, "structure_is_by_analogy": true}, {"formula": "Au2O3", "space_group": "Fdd2", "share_of_atoms": 0.476, "formation_energy_eV_per_atom": -0.144, "structure_is_from": "the Materials Project"}, {"formula": "Au", "share_of_atoms": 0.024}], "energy_above_that_mixture_meV_per_atom": -17}, "notes_on_the_results": {"notes": ["Through its 4 O, Pd shares corners with 8 Au. Through its 4 O, Au shares corners with 4 Pd and 4 Au (Au–O–Au 119°).", "The relaxed crystal is itself among the listed phases, one built by analogy with a form of Bi₂PdO₄.", "No lower state came from starting with parallel or opposed spins."]}, "run_times": {"relaxation_and_ground_state": ["The learned potential PET-MAD, first guess at the structure, which DFT may not use (28 atoms): 15 s on 4 vCPUs (AMD EPYC).", "Our DFT code, r²SCAN single point, 8 runs (28 atoms): from 15 s (48 k-points, light settings) to 33 s (48 k-points, spin-polarised, light settings) on 4 vCPUs (AMD EPYC), summing to 3.4 min.", "Our DFT code, r²SCAN single point, 4 runs: from 12 s (28 atoms, 250 k-points) to 17 s (28 atoms, 48 k-points, spin-polarised, light settings) on 16 vCPUs (AMD EPYC), summing to 60 s.", "Our DFT code, r²SCAN relaxation (28 atoms, 175 k-points, 6 steps): 22 s on 16 vCPUs (AMD EPYC).", "Our DFT code, r²SCAN single point with band energies (28 atoms, 175 k-points, bands at 88 k-points): 25 s on 16 vCPUs (AMD EPYC).", "Our DFT code, r²SCAN single point with density of states (28 atoms, 54 k-points, 432-point k-mesh for the density of states): 12 s on 16 vCPUs (AMD EPYC).", "Our DFT code, r²SCAN+SOC single point with density of states (28 atoms, 54 k-points, 432-point k-mesh for the density of states): 40 s on 16 vCPUs (AMD EPYC).", "Together these used 57 vCPU-minutes."]}}